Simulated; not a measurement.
{"formula": "USn2Se4", "space_group": "Pbam", "property": "Bader charges", "method": {"name": "r²SCAN+rVV10, with Bader's analysis of the density", "program": "our DFT code", "known_error": "In our tests on over 100 crystals, our DFT code's and VASP's mean charges of an element differed by 0.01 e in the median, and by about 0.3 e at most, in perchlorates, where our DFT code's match a calculation with all the electrons."}, "notes": ["Sites are numbered by element in the order of the structure's list, and are given only where an element's atoms differ by 0.05 e or more.", "A Bader charge is not an oxidation state: in a salt it's usually smaller, and in an alloy it also counts how the atoms share the space.", "Our own script averages the atoms' charges, and gives any maximum of the density on a bond between two like atoms of a non-metal or metalloid to those atoms.", "The values leave out spin–orbit coupling.", "The remaining notes are on the crystal's structure and ground state.", "A partly filled 5f shell has several states in r²SCAN, and a calculation can end in one that is up to 0.1 eV per atom above the lowest, with another gap and another ranking of the magnetic orders.", "The ground state's moments on uranium are the spins alone, without the orbital moments that spin–orbit coupling brings. The real moments on uranium, and their order, may be quite different, or they may vanish.", "r²SCAN puts the filled 5f levels of uranium too high and the empty ones too low, so the real gap may be much wider than r²SCAN's.", "With spin–orbit coupling a gap in r²SCAN+rVV10 is usually too narrow, so it needn't be nearer the real one than the gap without.", "r²SCAN+rVV10 can choose the wrong magnetic order, or give one to a crystal that really has none."], "caution": "The crystal's structure or ground state is in some doubt; see the notes after the results.", "structure": {"cell": {"a": 7.88, "b": 13.058, "c": 4.151}, "sites": [["U", "2a", 0, 0, 0], ["Sn", "4h", 0.1575, 0.3418, 0.5], ["Se", "4g", 0.1193, 0.7965, 0], ["Se", "4h", 0.2389, 0.0421, 0.5]], "relaxed_in": "r²SCAN+rVV10", "starting_structure": "a calculated one from the Alexandria database"}, "values": {"mean_charges_e": {"U": 1.95, "Sn": 0.92, "Se": -0.94}, "charges_of_unlike_sites_e": {"Se1": -0.91, "Se2": -0.98}, "mean_basin_volumes_Å3": {"U": 20.9, "Sn": 27.7, "Se": 34.1}}, "ground_state": {"method": "r²SCAN+rVV10", "program": "our DFT code", "energy_above_hull_meV_per_atom": 39, "magnetic_order": "ferromagnetic", "kind_of_order_is_decided_in_this_method": false}, "notes_on_the_results": {"notes": ["The remaining notes are on the crystal's structure and ground state.", "The magnetic order is undecided, since the lowest states are too close to rank with confidence.", "The magnetic order is in doubt, since the runs that ranked the orders may have filled the orbitals differently."]}, "run_times": {"this_property": ["Our DFT code, r²SCAN+rVV10 single point with Bader charges (14 atoms, 210 k-points, spin-polarised): 2.2 min on 16 vCPUs (Intel Xeon)."]}}